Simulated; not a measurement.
{"formula": "Nb3Fe8Pt", "space_group": "P3m1", "property": "magnetic ground state among collinear orders", "method": {"name": "r²SCAN", "program": "dft", "known_error": "On metals of V to Ni other than oxides and halides in our tests, it told rightly whether a magnet has a net moment or is an antiferromagnet in 82 of 96, made strong magnets' net moments 14% too large on average, and gave moments to 13 of 22 that have no magnetic order. Its competing phases and elements may have used any of our builds. Put on one zero, their energies agreed within 0.13 meV per atom in nine of ten, but about one magnetic run in fifty ended in another state."}, "notes": ["The moments are spins alone, and a site's is that within a sphere whose radius is about 0.4 of its atom's shortest bond.", "A label such as Nb1 counts that element's sites, in the structure's order.", "The values with spin–orbit coupling rest on a further run, with no atom moved and the spins started along c. All the others leave it out.", "The polarisation is averaged over about 0.1 eV.", "Moments that are too large can reverse the polarisation's sign, as they do in iron.", "r²SCAN puts the magnetic metals Cr, Fe and Co too low in energy beside many of their compounds, so one that has been made can seem unstable, most of all where that element is among its competing phases.", "In our tests r²SCAN made most magnetic metals' net moments too large, a few by over half. A weak moment can be several times too large, and even a large one may not be real."], "caution": "Some of these results are doubtful; see the notes after them.", "values": {"magnetic_order": "ferrimagnetic", "kind_of_order_is_decided_in_this_method": true, "net_moment_μB_per_formula_unit": 17.51, "magnetisation_T": 1.27, "site_moments_μB": {"Nb1": -0.66, "Nb2": -0.38, "Nb3": -0.48, "Fe1": 2.59, "Fe2": 2.62, "Fe3": 2.53, "Fe4": 2.5, "Pt": 0.23}, "spin_polarisation_at_fermi_level_percent": 8, "with_spin_orbit": {"sizes_of_spin_moments_μB": {"Nb": {"from": 0.38, "to": 0.65}, "Fe": {"from": 2.5, "to": 2.62}, "Pt": 0.23}, "net_spin_moment_μB_per_formula_unit": 17.55}, "without_it_on_the_same_k_points": {"sizes_of_spin_moments_μB": {"Nb": {"from": 0.38, "to": 0.66}, "Fe": {"from": 2.5, "to": 2.63}, "Pt": 0.23}, "net_spin_moment_μB_per_formula_unit": 17.53}, "list_of_orders": [{"order": "parallel spins on Fe1, Fe2, Fe3 and Fe4 with Nb1 opposed", "energy_meV_per_magnetic_atom": 0}, {"order": "spins opposed in all of the Fe1–Fe3 pairs at 2.42 Å, none of the Fe2–Fe3 pairs at 2.43 Å, none of the Fe2–Fe4 pairs at 2.43 Å and none of the Fe1–Fe4 pairs at 2.44 Å", "energy_meV_per_magnetic_atom": 12.8}, {"order": "spins opposed in none of the Fe1–Fe3 pairs at 2.42 Å, none of the Fe2–Fe3 pairs at 2.43 Å, all of the Fe2–Fe4 pairs at 2.43 Å and none of the Fe1–Fe4 pairs at 2.44 Å", "energy_meV_per_magnetic_atom": 31}]}, "structure": {"cell": {"a": 4.85, "c": 7.896}, "sites": [["Nb", "1a", 0, 0, 0], ["Nb", "1a", 0, 0, 0.3876], ["Nb", "1b", "1/3", "2/3", 0.5233], ["Fe", "1c", "2/3", "1/3", 0.4475], ["Fe", "1c", "2/3", "1/3", 0.9494], ["Fe", "3d", 0.4976, 0.5024, 0.1993], ["Fe", "3d", 0.8351, 0.1649, 0.6989], ["Pt", "1b", "1/3", "2/3", 0.8935]], "relaxed_in": "r²SCAN", "starting_structure": "a calculated one from the Alexandria database"}, "ground_state": {"method": "r²SCAN", "program": "dft", "energy_above_hull_meV_per_atom": 68}, "notes_on_the_results": {"notes": ["By their coarse meshes of k-points, the list's energies can be several meV off.", "Another structure of this formula, one from OQMD in space group R3m, lies 17 meV per atom below the crystal.", "This is the lowest state found from 20 collinear starts. The list's distances and energies, per Fe, are from rougher runs with fewer k-points, on the structure relaxed from parallel spins. With the two compared states relaxed and with the full k-points, the best other state whose large spins aren't parallel lies 5.6 meV per Fe higher. The list leaves out further states, from +34 up."]}}